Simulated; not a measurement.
{"property": "binding of a point defect to a dislocation", "host": "BN", "host_structure": "zinc-blende", "dislocation": "perfect screw dislocation", "burgers_vector": "1/2⟨110⟩, 2.55 Å long", "line": "⟨110⟩", "form": "another bonding, which relaxed from the start 'shuffle set, in the middle of a six-membered ring' (rings as seen along the line)", "defect": "P in place of N", "series": ["Substitutes for N, and its vacancy, at the perfect screw dislocation (glide set) in c-BN, by defect", "P in place of N at the dislocations of c-BN, by dislocation"], "definition": "The defect's energy in the perfect crystal less that at its best place found at the core, each over the same cell without it, so that a positive value means attraction. The defect is defined by the atoms added and removed, and may take any shape. The main value has the Fermi level at the middle of each method's own gap, and on each side the charge that HSE06 makes stable there, among those found. The cores' own bands keep their filling.", "cell": "A periodic cell of 576 atoms, 10.2 Å long along the line, has two straight dislocations of opposite sign. Each lies 13 Å from the nearest other, and the cell was strained to cancel its mean stress, except along the line. They were begun undissociated, and the cell is too small for widely split partials. One dislocation takes the defect.", "method": "Plane-wave PAW DFT in our DFT code, at 0 K, with no vibrations or spin–orbit coupling. Every run has a cutoff of 330 eV (the middle of its fade, and below the program's default for many elements) and Gaussian smearing of 0.01 eV. r²SCAN relaxed the structures, at its own lattice. The values in HSE06 and a dielectric-dependent r²SCAN hybrid (22.4% exact exchange, which is 1/ε∞ in r²SCAN) are single points on those. Each supercell's energy follows our DFT code's search for lower electronic states, magnetic ones included. The reference is a perfect supercell of 576 atoms with the same length along the line. Forces are under 0.02 eV/Å, at the k-point (¼, ¼, ¼). Charged cells have Kumagai and Oba's correction, with r²SCAN's static permittivity (a mean of 6.9), and the two cells are aligned by the potential at the atoms farthest from the cores. A charge counts only where our own test finds its carriers bound to the defect, and not spread through the cell or along a core. A carrier that only a hybrid's own relaxation would trap is missed.", "search": "At the core the learned potential PET-MAD made 53 relaxations, from unlike sites and from random leaps. At each charge of the main search another learned potential relaxed 28 starts. DFT relaxed 25 structures: the lowest of those and some sites picked for their strain or bonding, and at other charges its own lowest and some with a bond opened. The perfect crystal was searched likewise, with 5 in DFT.", "known_errors": "This kind of calculation missed its small check against measurements. In Si, r²SCAN binds neutral O 44% and neutral B 90% more strongly than measured, and neutral Au 53% more weakly, though measurements average over sites. A weaker check of sites, mostly against images of nitride alloys, passed with 9 of 10: in eight cases in GaN, AlN and diamond (four from one experiment) r²SCAN puts the solute on the observed side of the core, as its size alone would, and in GaN it picks the dislocation that gathers more Al, but not the one that gathers more Mg. Binding energies in other hosts, and the charge levels, are unchecked. In 15 repeats, a cell with 1.8 times the atoms changed r²SCAN's binding by 0.025 eV (3%) on average, and by up to 0.08 eV (20%) for a charged dopant in GaAs. In 5, a longer line changed it by 0.016 eV (1%) on average. In 29 random cases, two searches from different seeds, one twice as wide and neither with exchanges of atoms, gave main values within 0.05 eV in 25. For a vacancy and an interstitial in SiC they differed by 0.6 and 0.7 eV (19 and 66%). In 6 cases the energy at some charge differed by over 0.1 eV, so the other charges and the levels are less sure. On 67 bindings in 14 semiconductors, r²SCAN in VASP differed by 0.024 eV (2%) on average, and at most by 0.18 eV (43%), for Cu in InP. That leaves out five in which VASP ended in another spin state, and those in which it gave no value. In 58 tests of r²SCAN, PBEsol and RPBE on small cells, these settings gave forces within 0.5% of those at 600 eV with the default cores.", "charge": {"at_the_core": 0, "in_the_perfect_crystal": 0}, "binding_energy_eV": {"r²SCAN": 0.91, "HSE06": 0.93, "dielectric-dependent r²SCAN hybrid": 0.92}, "agreement": "All find attraction. They span 0.02 eV, or 2% of their mean size.", "by_charge": {"+2": {"r²SCAN at the core": "3 B + 1 N at 1.74–1.82 Å, 0.0 μB", "r²SCAN in the perfect crystal": "4 B at 1.77–1.85 Å, 0.0 μB, and metastable, as freeing carriers to a band gains 0.30 eV"}, "+1": {"r²SCAN at the core": "3 B + 1 N at 1.72–1.82 Å, 1.0 μB", "r²SCAN in the perfect crystal": "4 B at 1.77–1.84 Å, 1.0 μB", "binding_eV": {"r²SCAN": 2.13, "HSE06": 2.44}}, "0": {"r²SCAN at the core": "4 B at 1.72–1.87 Å, 0.0 μB", "r²SCAN in the perfect crystal": "4 B at 1.77 Å, 0.0 μB", "binding_eV": {"r²SCAN": 0.91, "HSE06": 0.93}}, "−1": {"r²SCAN at the core": "4 B at 1.72–1.87 Å, 1.0 μB", "r²SCAN in the perfect crystal": "not calculated"}, "−2": {"r²SCAN at the core": "3 B + 1 N at 1.73–1.84 Å, 0.0 μB", "r²SCAN in the perfect crystal": "leaves electrons in a band"}}, "charge_levels": {"about": "Transitions between the charges that count, in eV above the perfect crystal's valence edge, so with no shallow, hydrogen-like ones. HSE06 has only the charges that r²SCAN makes stable, or nearly so, in or near its gap, at the core or in the crystal. The core's are given only within the window in which the clean core stays neutral, as judged by the clean array's bands and by opening or forming a bond to trap two carriers, with like trials of one.", "r²SCAN": {"crystal's_gap": 5.0, "in_the_perfect_crystal": {"+1/0": 0.04}, "window": [1.66, 3.68], "at_the_core": "none found", "binding_eV_with_the_Fermi_level_at_the_window's_ends": [0.91, 0.91]}, "HSE06": {"crystal's_gap": 5.79, "in_the_perfect_crystal": {"+1/0": 0.32}, "window": [1.71, 4.51], "at_the_core": {"+2/0": 1.92, "0/−2": 4.29}, "binding_eV_with_the_Fermi_level_at_the_window's_ends": [1.35, 1.37]}}, "by_place": {"about": "r²SCAN's binding at each unlike place that it relaxed, with the charge 0 there and in the perfect crystal.", "columns": ["x from the core's middle (Å)", "y", "the clean site's volume (% over the crystal's)", "nearest atoms", "binding (eV)"], "rows": [[1.8, 1.8, 4.9, "4 B at 1.72–1.87 Å", 0.91], [-1.9, -0.2, 1.5, "4 B at 1.75–1.84 Å", 0.49], [0.5, -0.3, 11.2, "3 B + 1 N at 1.73–1.83 Å", 0.32], [2.6, -0.3, -1.1, "4 B at 1.76–1.81 Å", 0.24], [-6.2, -6.5, 0.4, "4 B at 1.77–1.78 Å", 0.11, "between the dislocations"], [0.5, -0.4, 11.2, "3 B + 1 N at 1.73–1.83 Å", -0.41]]}, "structures_in_r²SCAN": {"about": "Of the main states. Atoms are given in Å from the guest, with z along the line, and at the core y normal to {111}. The crystal's nearest neighbours are 1.56 Å apart. A Löwdin charge depends on its basis, and suits only a comparison of the two places.", "clean_core": {"period_ang": 2.55, "in_5.11_ang_of_line": {"rings_of_3_4_5_or_7_atoms": {}, "atoms_without_their_four_usual_neighbours": {"B bonded to 3 N": 2, "N bonded to 3 B": 2}}, "shortest_and_longest_bonds_ang": {"B–N": [1.35, 1.72]}, "least_and_greatest_bond_angle_deg": [99, 122]}, "at_the_core": {"ang_from_the_core's_middle": 2.5, "clean_site's_Voronoi_volume_percent_over_the_crystal's": 4.9, "clean_site's_neighbours": {"B": 4}, "electron's_potential_energy_at_the_clean_site_over_the_far_atoms'_eV": 0.21, "nearest_atoms": "4 B at 1.72–1.87 Å", "ang_off_its_site": 0.07, "host_atoms_that_moved_over_0.3_bonds": 0, "Lowdin_charge_e": 0.69, "moment_added_to_the_cell_muB": 0.0, "atoms": ["P 0.00 0.00 0.00", "B -0.84 0.67 -1.35", "B 1.68 0.63 -0.11", "B 0.11 -1.75 -0.45", "B -0.85 0.64 1.53", "N 0.92 -2.13 0.85", "N -2.31 0.10 -0.91", "N 0.01 0.05 2.59", "N 2.33 0.05 1.12", "N -0.78 2.20 -1.17", "N -1.28 -2.22 -0.65", "N 0.04 0.04 -2.65", "N 1.52 2.18 -0.02", "B 0.11 -1.56 2.19", "N 2.31 0.06 -1.47", "N -0.78 2.19 1.46", "B -2.35 -1.39 -0.64"]}, "in_the_perfect_crystal": {"nearest_atoms": "4 B at 1.77 Å", "ang_off_its_site": 0.0, "host_atoms_that_moved_over_0.3_bonds": 0, "Lowdin_charge_e": 0.72, "moment_added_to_the_cell_muB": 0.0, "relaxation_volume_from_the_cell's_pressure_ang3": 10.8, "atoms": ["P 0.00 0.00 0.00", "B -0.84 0.59 -1.44", "B -0.84 0.59 1.44", "B 0.00 -1.77 0.00", "B 1.67 0.59 0.00", "N -0.01 0.00 -2.61", "N -0.01 0.00 2.61", "N 0.75 -2.14 -1.30", "N 0.75 -2.14 1.30", "N 2.27 0.00 1.30", "N 2.27 0.00 -1.30", "N -1.51 -2.14 0.00", "N -2.27 0.00 -1.31", "N -2.27 0.00 1.31", "N -0.76 2.14 -1.31", "N 1.52 2.14 0.00", "N -0.76 2.14 1.31"]}}, "run_times": ["r²SCAN relaxation of the host alone in the dipole's cell, with a search for lower electronic states, in our DFT code (576 atoms): 15 s on one H100.", "a search of a defect's sites and shapes, with the learned potential PET-MAD, 2 runs (576 atoms): 471 to 618 s each on 16 vCPUs (AMD EPYC 9755).", "r²SCAN relaxation of the defect in the dipole's cell, with a search for lower electronic states, in our DFT code, 25 runs (576 atoms): 14 to 72 s each on one H100.", "relaxations with a learned potential, and not DFT, 9 runs (576 atoms): 7 to 12 s each on one shared H100.", "r²SCAN relaxation of the host after the guest has left, in the dipole's cell, with a search for lower electronic states, in our DFT code, 4 runs (576 atoms): 17 to 23 s each on one H100.", "HSE06 single point of the defect in the dipole's cell, with a search for lower electronic states, in our DFT code, 5 runs (576 atoms): 23 to 25 s each on one H100.", "HSE06 single point of the host alone in the dipole's cell, with a search for lower electronic states, in our DFT code (576 atoms): 22 s on one H100.", "r²SCAN relaxation of carriers that the clean core traps, in the dipole's cell, with a search for lower electronic states, in our DFT code, 8 runs (576 atoms): 23 to 86 s each on one H100.", "HSE06 single point of carriers that the clean core traps, in the dipole's cell, with a search for lower electronic states, in our DFT code (576 atoms): 24 s on one H100.", "dielectric-dependent r²SCAN hybrid single point of the defect in the dipole's cell, with a search for lower electronic states, in our DFT code (576 atoms): 29 s on one H100.", "dielectric-dependent r²SCAN hybrid single point of the host alone in the dipole's cell, with a search for lower electronic states, in our DFT code (576 atoms): 36 s on one H100.", "r²SCAN relaxation of the host alone in the perfect supercell, with a search for lower electronic states, in our DFT code (576 atoms): 13 s on one H100.", "r²SCAN relaxation of the defect in the perfect supercell, with a search for lower electronic states, in our DFT code, 5 runs (576 atoms): 15 to 24 s each on one H100.", "HSE06 single point of the defect in the perfect supercell, with a search for lower electronic states, in our DFT code, 3 runs (576 atoms): 22 to 72 s each on one H100.", "HSE06 single point of the host alone in the perfect supercell, with a search for lower electronic states, in our DFT code (576 atoms): 31 s on one H100.", "dielectric-dependent r²SCAN hybrid single point of the defect in the perfect supercell, with a search for lower electronic states, in our DFT code (576 atoms): 29 s on one H100.", "dielectric-dependent r²SCAN hybrid single point of the host alone in the perfect supercell, with a search for lower electronic states, in our DFT code (576 atoms): 41 s on one H100."]}